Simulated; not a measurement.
{"formula": "YZr3Fe8", "space_group": "R3m", "property": "magnetic ground state among collinear orders", "method": {"name": "r²SCAN", "program": "dft", "known_error": "On metals of V to Ni other than oxides and halides in our tests, it told rightly whether a magnet has a net moment or is an antiferromagnet in 82 of 96, made strong magnets' net moments 14% too large on average, and gave moments to 13 of 22 that have no magnetic order. Its competing phases and elements may have used any of our builds. Put on one zero, their energies agreed within 0.13 meV per atom in nine of ten, but about one magnetic run in fifty ended in another state."}, "notes": ["The moments are spins alone, and a site's is that within a sphere whose radius is about 0.4 of its atom's shortest bond.", "A label such as Zr1 counts that element's sites, in the structure's order.", "Moments that are too large can reverse the polarisation's sign, as they do in iron.", "r²SCAN puts the magnetic metals Cr, Fe and Co too low in energy beside many of their compounds, so one that has been made can seem unstable, most of all where that element is among its competing phases.", "In our tests r²SCAN made most magnetic metals' net moments too large, a few by over half. A weak moment can be several times too large, and even a large one may not be real."], "caution": "Some of these results are doubtful; see the notes after them.", "values": {"magnetic_order": "ferrimagnetic", "kind_of_order_is_decided_in_this_method": true, "net_moment_μB_per_formula_unit": 14.1, "magnetisation_T": 0.89, "site_moments_μB": {"Y": -0.46, "Zr1": -0.8, "Zr2": -0.75, "Zr3": -0.88, "Fe1": 2.54, "Fe2": 2.53, "Fe3": 2.54, "Fe4": 2.54}, "spin_polarisation_at_fermi_level_percent": -2, "list_of_orders": [{"order": "parallel spins on Fe1, Fe2, Fe3 and Fe4 with Zr1, Zr2 and Zr3 opposed", "energy_meV_per_magnetic_atom": 0}, {"order": "spins opposed in none of the Fe2–Fe3 pairs at 2.51 Å, none of the Fe2–Fe4 pairs at 2.51 Å, none of the Fe1–Fe4 pairs at 2.55 Å and all of the Fe1–Fe3 pairs at 2.56 Å", "energy_meV_per_magnetic_atom": 78}, {"order": "spins opposed in all of the Fe2–Fe3 pairs at 2.51 Å, none of the Fe2–Fe4 pairs at 2.51 Å, none of the Fe1–Fe4 pairs at 2.55 Å and none of the Fe1–Fe3 pairs at 2.56 Å", "energy_meV_per_magnetic_atom": 78}]}, "structure": {"cell": {"a": 5.065, "c": 24.818}, "sites": [["Y", "3a", 0, 0, 0], ["Zr", "3a", 0, 0, 0.1257], ["Zr", "3a", 0, 0, 0.4998], ["Zr", "3a", 0, 0, 0.624], ["Fe", "3a", 0, 0, 0.3124], ["Fe", "3a", 0, 0, 0.8125], ["Fe", "9b", 0.1662, 0.8338, 0.3971], ["Fe", "9b", 0.1673, 0.8327, 0.8945]], "relaxed_in": "r²SCAN", "starting_structure": "a calculated one from the Alexandria database"}, "ground_state": {"method": "r²SCAN", "program": "dft", "energy_above_hull_meV_per_atom": 18}, "notes_on_the_results": {"notes": ["By their coarse meshes of k-points, the list's energies can be several meV off.", "The polarisation is averaged over about 0.1 eV, and is negative since it favours the minority spin.", "This is the lowest state found from 21 collinear starts. The list's distances and energies, per Fe, are from rougher runs with fewer k-points, on the structure relaxed from parallel spins. With the two compared states relaxed and with the full k-points, the best other state of short period whose large spins aren't parallel (spins opposed in all of the Fe2–Fe3 pairs at 2.51 Å, none of Fe2–Fe4 at 2.51 Å, none of Fe1–Fe4 at 2.55 Å and all of Fe1–Fe3 at 2.56 Å) lies 126 meV per Fe higher. An order that turns over less often, as with two layers up and two down, or unevenly, as with one spin in four, lies closer to parallel spins, at +71 meV per Fe with the full k-points, but isn't counted as the best other state. At least one more order whose period is longer than the shortest in its direction lies closer too, and isn't counted either. The list leaves out further states, from +79 up."]}}